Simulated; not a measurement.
{"formula": "Y3Rh2Sn3", "space_group": "Cmcm", "property": "relaxed structure and formation energy", "method": {"name": "r²SCAN", "program": "dft", "known_error": "On alloys and other crystals with few anions or none in our tests, it missed measured formation enthalpies by 0.05 eV per atom and volumes by 1.5% on average. Its competing phases and elements may have used any of our builds. Put on one zero, their energies agreed within 0.13 meV per atom in nine of ten, but about one magnetic run in fifty ended in another state."}, "notes": ["A learned potential took the relaxation's first steps, and DFT finished it. No distortion of lower symmetry was looked for, except any that an order of spins or orbitals brings, so the crystal may be unstable against one.", "The values with spin–orbit coupling rest on a further run, with no atom moved. All the others leave it out.", "The hull is built from a list of measured and predicted phases of these elements, in the same method. Most of those were relaxed by a learned potential and then loosely by DFT, which in a few left the potential's cell as it was.", "In our tests the cohesive energies of 22 transition metals missed by 0.4 eV per atom on average, and a compound carries its elements' errors in proportion.", "The states at the Fermi level are averaged over about 0.1 eV.", "A label such as Y1 counts that element's sites, in the structure's order.", "The formation energy is relative to hcp Y (ferromagnetic in r²SCAN, unlike the real metal; the moments lower that metal by about 40 meV per Y atom), fcc Rh and grey Sn.", "Our list of phases has no other structure of this formula, so none was compared.", "r²SCAN puts grey tin, the reference for Sn, about 0.1 eV per atom too far below white tin, the metal (against the real difference in Mehl et al., arXiv:2010.07168). So a metal's formation energy can be about 0.1 eV too high for each Sn atom, as our fit to measured intermetallics also finds, with a wide scatter. That changes its energy above the hull only where elemental Sn is a competing phase."], "structure": {"cell": {"a": 4.533, "b": 10.836, "c": 15.025}, "sites": [["Y", "4c", 0, 0.1518, 0.25], ["Y", "8f", 0, 0.4255, 0.1106], ["Rh", "8f", 0, 0.2965, 0.6073], ["Sn", "4c", 0, 0.8554, 0.25], ["Sn", "8f", 0, 0.1331, 0.0349]], "relaxed_in": "r²SCAN", "before_relaxation": {"source": "a guess, made by putting other elements into another crystal's structure, and relaxing or resizing it with learned potentials", "space_group": "Cmcm", "cell": {"a": 4.528, "b": 10.814, "c": 15.009}, "sites": [["Y", "4c", 0, 0.1481, 0.25], ["Y", "8f", 0, 0.4255, 0.1109], ["Rh", "8f", 0, 0.2951, 0.6062], ["Sn", "4c", 0, 0.8534, 0.25], ["Sn", "8f", 0, 0.1321, 0.0353]]}}, "values": {"formation_energy_eV_per_atom": -0.922, "energy_above_hull_meV_per_atom": 5, "cohesive_energy_eV_per_atom": 5.05, "band_gap_eV": 0.0, "states_at_fermi_level_per_eV_per_atom": 0.53, "unenhanced_sommerfeld_coefficient_mJ_per_K2_per_mol_of_atoms": 1.25, "density_g_per_cm3": 7.46, "volume_Å3_per_atom": 23.06, "magnetic_order": "none", "formation_energy_with_spin_orbit_eV_per_atom": -0.922, "band_gap_with_spin_orbit_eV": 0.0, "states_at_fermi_level_with_spin_orbit_per_eV_per_atom": 0.53, "dimensions_of_bonding": 3, "is_polar": false, "nearest_neighbours_Å": {"Rh–Sn": 2.63, "Y–Rh": 3.01, "Y–Sn": 3.16}, "neighbours": {"Y1": "5 Sn (2 at 3.16, 1 at 3.21 and 2 at 3.24 Å), 4 Rh at 3.17 Å and 2 Y at 3.63 Å", "Y2": "4 Rh (1 at 3.01, 2 at 3.30 and 1 at 3.56 Å), 7 Sn at 3.18 to 3.39 Å and 2 Y at 3.63 and 3.70 Å", "Rh": "4 Sn (2 at 2.63, 1 at 2.70 and 1 at 2.77 Å) and 5 Y (1 at 3.01, 2 at 3.17 and 2 at 3.30 Å)", "Sn1": "2 Rh at 2.70 Å (105° apart) and 7 Y (2 at 3.16, 4 at 3.18 and 1 at 3.21 Å)", "Sn2": "3 Rh (2 at 2.63 and 1 at 2.77 Å), 1 Sn at 3.07 Å and 6 Y at 3.21 to 3.39 Å"}, "lowest_mixture_of_other_formulas": [{"formula": "YRhSn", "space_group": "P-62m", "share_of_atoms": 0.75, "formation_energy_eV_per_atom": -0.951, "structure_is_from": "the Materials Project"}, {"formula": "YSn", "space_group": "Cmcm", "share_of_atoms": 0.25, "formation_energy_eV_per_atom": -0.853, "structure_is_by_analogy": true}], "energy_above_that_mixture_meV_per_atom": 5}, "notes_on_the_results": {"notes": ["The relaxed crystal is itself among the listed phases, one built by analogy with a form of Y₃Rh₂Si₃.", "No lower state came from starting with parallel or opposed spins."]}, "run_times": {"relaxation_and_ground_state": ["The learned potential PET-MAD, first guess at the structure, which DFT may not use (16 atoms): 13 s on 4 vCPUs (Intel Xeon).", "r²SCAN single point, 2 runs (16 atoms): 17 s (96 k-points, light settings) and 30 s (30 k-points, spin-polarised) on 4 vCPUs (AMD EPYC).", "r²SCAN single point, 9 runs: from 10 s (16 atoms, 288 k-points) to 35 s (32 atoms, 48 k-points, spin-polarised, light settings) on 16 vCPUs (AMD EPYC), summing to 2.7 min.", "r²SCAN relaxation (16 atoms, 120 k-points, 7 steps): 27 s on 16 vCPUs (AMD EPYC).", "r²SCAN single point with band energies (16 atoms, 180 k-points, bands at 150 k-points): 36 s on 16 vCPUs (AMD EPYC).", "r²SCAN single point with density of states (16 atoms, 54 k-points, 432-point k-mesh for the density of states): 18 s on 16 vCPUs (AMD EPYC).", "r²SCAN+SOC single point with density of states (16 atoms, 54 k-points, 432-point k-mesh for the density of states): 50 s on 16 vCPUs (AMD EPYC).", "Together these used 82 vCPU-minutes."]}}